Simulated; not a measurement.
{"formula": "KCaHF2", "space_group": "P4/mmm", "property": "Bader charges", "method": {"name": "r²SCAN, with Bader's analysis of the density", "program": "our DFT code", "known_error": "In our tests on over 100 crystals, our DFT code's and VASP's mean charges of an element differed by 0.01 e in the median, and by about 0.3 e at most, in perchlorates, where our DFT code's match a calculation with all the electrons."}, "notes": ["A Bader charge is not an oxidation state: in a salt it's usually smaller, and in an alloy it also counts how the atoms share the space.", "Our own script averages the atoms' charges, and gives any maximum of the density on a bond between two like atoms of a non-metal or metalloid to those atoms.", "The remaining notes are on the crystal's structure and ground state.", "The gap in r²SCAN is typically 20 to 30% too narrow, by our tests."], "values": {"mean_charges_e": {"K": 0.88, "Ca": 1.6, "H": -0.75, "F": -0.86}, "mean_basin_volumes_Å3": {"K": 22.1, "Ca": 12.1, "H": 16.2, "F": 17.9}}, "structure": {"cell": {"a": 4.423, "c": 4.41}, "sites": [["K", "1a", 0, 0, 0], ["Ca", "1d", 0.5, 0.5, 0.5], ["H", "1c", 0.5, 0.5, 0], ["F", "2e", 0, 0.5, 0.5]], "relaxed_in": "r²SCAN", "starting_structure": "a calculated one from the Alexandria database"}, "ground_state": {"method": "r²SCAN", "program": "our DFT code", "energy_above_hull_meV_per_atom": 40, "magnetic_order": "none"}, "run_times": {"this_property": ["Our DFT code, r²SCAN single point with Bader charges (5 atoms, 432 k-points): 8 s on 4 vCPUs (Intel Xeon)."]}}